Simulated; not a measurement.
{"formula": "FeCl2", "space_group": "C2/m", "property": "relaxed structure and ground state", "method": {"name": "vdW-DF-cx", "program": "VASP 6.6.1", "in_general": "The crystal is relaxed with density functional theory in VASP, a plane-wave PAW code, using vdW-DF-cx, a nonlocal van der Waals functional, with spin. DFT starts from a learned potential's guess (PET-MAD or PET-OMat) where that lies near the starting structure, and from the starting structure too where the guess goes far. A few collinear magnetic orders are tried wherever a moment survives, and the relaxation keeps the starting symmetry unless such an order lowers it. All this is at 0 K, for perfectly ordered crystals, without zero-point energy, spin–orbit coupling or a Hubbard U. VASP gives the energies, forces and stresses, and our own optimiser moves the atoms and the cell, with the stress corrected for the finite cutoff.", "caveats": ["This functional's exchange is a GGA's, which makes a magnetic insulator's gap far too narrow, or closes it. In our test rev-vdW-DF2 gave NiCl₂ 1.0 eV, where HSE06 gave 4.2.", "The ground state's runs didn't search the filling of the open d or f shell, so a state of lower energy, perhaps with a gap, may have been missed."]}, "notes": ["This functional's exchange is a GGA's, which makes a magnetic insulator's gap far too narrow, or closes it. In our test rev-vdW-DF2 gave NiCl₂ 1.0 eV, where HSE06 gave 4.2."], "structure": {"cell": {"a": 12.199, "b": 3.421, "c": 5.868, "beta": 99.6}, "sites": [["Fe", "4i", 0.25, 0, 0.2111], ["Cl", "4i", 0.121, 0, 0.8599], ["Cl", "4i", 0.3586, 0, 0.6313]], "relaxed_in": "vdW-DF-cx", "starting_structure": "a calculated one from the Materials Project", "before_relaxation": {"space_group": "R-3m", "cell": {"a": 3.526, "c": 18.275}, "sites": [["Fe", "3a", 0, 0, 0], ["Cl", "6c", 0, 0, 0.2579]]}}, "values": {"volume_Å3_per_atom": 20.12, "density_g_per_cm3": 3.49, "formation_energy_eV_per_atom": -0.85, "band_gap_eV": 0.0, "magnetic_order": "antiferromagnetic", "net_spin_moment_μB_per_formula_unit": 0.0, "largest_atomic_spin_moment_μB": 3.41}, "notes_on_the_results": {"notes": ["Relaxed FeCl₂: space group C2/m, 6 atoms in the primitive cell, 20.12 Å³ per atom, 3.49 g/cm³", "The crystal began in space group R-3m with 3 atoms in the primitive cell, and lost some of that symmetry.", "Neighbours: Fe has 6 Cl at 2.38 to 2.60 Å [FeCl₆ octahedron, angles 82 to 102°]. Cl1 has 3 Fe (1 at 2.38 and 2 at 2.41 Å). Cl2 has 3 Fe (2 at 2.44 and 1 at 2.60 Å). The shortest Fe–Fe distance is 3.01 Å.", "The strongest bonds, judged by their lengths, form layers, and the shortest contact between those is Cl–Cl at 3.61 Å.", "Formation energy: −0.850 eV per atom, from ferromagnetic bcc Fe (space group Im-3m) and Cl₂ molecules.", "Magnetism: antiferromagnetic, with no net moment. Spins are parallel out to 3.42 Å, and opposed in all of the Fe–Fe pairs at 3.80 Å. The moments within atomic spheres, whose radii are about 0.4 of each atom's shortest bond and so grow with it, are Fe ±3.41, Cl1 ±0.17, Cl2 ±0.08 μB.", "This is the lowest state found from ten collinear starts. On the structure relaxed from parallel spins, rougher runs with fewer k-points give the states these energies in meV per Fe, by the share of Fe–Fe pairs that are opposed: none at 3.45 Å and all at 6.29 Å, −3.1; none at 3.45 Å and half at 6.29 Å, −1.5; parallel, 0; this order (1/3 at 3.45 Å and 5/6 at 6.29 Å), +55. With each relaxed and with the full k-points, this state lies 9.1 meV per Fe below parallel spins. The order that is lowest in the list ends 6.0 meV per Fe above this one. The list leaves out further states, from +56 up.", "This order ends lower than in the list, after a relaxation that strains the crystal by up to 1.8% and shifts atoms by up to 0.23 Å.", "Band gap (vdW-DF-cx): none, or under 0.05 eV, as the valence and conduction bands touch or nearly do. The density of states at the Fermi level, averaged over about 0.1 eV, is 0.49 per eV per atom."]}, "run_times": {"this_calculation": ["VASP, vdW-DF-cx single point, 12 runs (light settings): from 16 s (3 atoms, 256 k-points) to 3.6 min (12 atoms, 64 k-points, spin-polarised) on 16 vCPUs, summing to 20 min.", "The learned potential PET-OMat, finite-difference Hessian to precondition DFT's relaxation, 9 runs: from 8 s (3 atoms) to 9 s (12 atoms) on 4 vCPUs (Intel Xeon), summing to 74 s.", "VASP, vdW-DF-cx relaxation, 9 runs: from 59 s (3 atoms, 196 k-points, 3 steps) to 24 min (12 atoms, 80 k-points, spin-polarised, 8 steps) on 16 vCPUs, summing to 70 min.", "VASP, vdW-DF-cx single point with band energies (12 atoms, 216 k-points, bands at 158 k-points, spin-polarised): 13 min on 16 vCPUs (Intel Xeon).", "Together these used 28 vCPU-hours."]}}